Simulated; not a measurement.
{"step": "HCOOH* → COOH* + H*", "covered_by": "Cl*, 6 in the cell, or 5.3 a nm²", "face": "Mo(110)", "about": "Part of a network of reactions for the thermal atomic layer deposition of Mo on itself. The slab was cut from the crystal at rev-vdW-DF2's lattice (a = 3.149 Å), and is 6.7 Å thick, with its lowest 50% of atoms held. In rev-vdW-DF2's tests of this slab with Cl, CO and an adatom, a finer k-mesh than the energies' moved an energy of adsorption by up to 0.03 eV (1.5%), a wider cell (where the site was the same) by 0.02 eV (0.8%), and more held layers by 0.02 eV (0.9%), where the percentages are of those energies' mean size. ", "method": "Plane-wave PAW DFT in our DFT code. rev-vdW-DF2 made the structures and vibrations, from starts that learned potentials proposed, and r²SCAN+rVV10, optB88-vdW and RPBE are single points on those structures. optB88-vdW is close kin to rev-vdW-DF2, so their agreement shows little. RPBE has no dispersion, so it binds large fragments too weakly, to the slab and to each other. A star marks what is adsorbed. Energies are electronic, with no zero-point energy unless they say so. PET-MAD ran with D3 dispersion. The slab is Mo64, with its lowest 32 atoms held, in a cell of 1.12 nm² by 22.5 Å, with a dipole correction. Its k-mesh is 2×2 shifted for structures and 3×3 for energies, which are extrapolated from a Gaussian smearing of 0.2 eV. Each energy had a search for lower electronic states. rev-vdW-DF2's also tested for a magnet, and the other methods have spin only where it found one. In a bond or a structure the slab's atoms are marked (s) and the layer's (l), and z is from the slab's highest atom under the layer alone. Atoms count as bonded within 1.22 times the sum of their covalent radii plus 0.1 Å, and hollows of different stacking aren't told apart. Wavenumbers are with the slab held still, so by the reduced mass the stretch of a bond to one of its atoms is too low, by up to about half where that atom is much the lighter. The layer is held still too, so the stretch of a heavy atom's bond to one of its light atoms can be several times too low. The layer's copies are spectators, and whatever the equation names is added to them. Every structure has that same count, which stay whole on the slab but are arranged anew, and its energy is taken against the layer alone, as its own search arranged it, which needn't be the lowest way. What is added can squeeze the spectators into the rest of a small cell, which can cost more than on a wide face at this coverage. Only a metal atom that is added, bare or in a complex, may bond to spectators, and not if one of its ligands is their like. Any other bond to one counts as another species, and so as another step. Whether such a layer would form, or last at a process's temperature, isn't tested here. Each reactant and product is at its lowest found, in a cell of its own with the whole layer.", "the_layer_alone_in_rev-vdW-DF2": {"copies_by_their_bonds": {"Cl to 3 Mo": 6}}, "search": "The learned potential PET-MAD began 18 scans and 40 guesses with the bonds half made, tried tops in 64 further arrangements of the spectators, and refined the lowest. DFT tried 3 of its lowest paths, and a lower one may exist. Moves between sites, of the spectators too, are taken to be faster than the step.", "known_errors": ["Against 15 barriers of small molecules on Ru, Rh, Ir and NiAl, derived from measurements (three are those of functionals that match molecular beams, one of them RPBE), the mean absolute error was 0.41 eV (46% of the mean size) in rev-vdW-DF2, 0.50 (55%) in r²SCAN+rVV10, 0.35 (39%) in optB88-vdW and 0.16 (18%) in RPBE. On average rev-vdW-DF2 put the 7 from the gas 0.56 eV (77%) too low, the 5 splittings on the surface 0.29 eV (31%) too low and the 3 recombinations 0.28 eV (22%) too high. In rev-vdW-DF2, 29 differences between them of over 0.2 eV (0.87 on average) were 58% off, and 86% had the right sign. So rev-vdW-DF2 missed our pass mark (0.2 eV and 25%, with differences under 50% off and 85% right in sign). RPBE met it. Trends between faces are barely tested. No measured case had a halogen, a precursor or a large ligand, or was on Mo or a silicide.", "That check is of clean faces. Among spectators only two values were checked, water's binding among O on Ru and CO's barrier to burning among O on Rh (with 0.44 of a layer, against the measured 0.5), and the mean absolute error was 0.18 eV (20% of the mean size) in rev-vdW-DF2, 0.33 (37%) in r²SCAN+rVV10, 0.18 (21%) in optB88-vdW and 0.27 (30%) in RPBE. These are too few for a pass.", "A lower arrangement may exist. A fragment that is no step's reactant has seldom had such a start.", "Of 161 random states and tops on covered faces, a search twice as long from another seed found one lower by over 0.1 eV for 29 (18%), by 1.12 eV at most, and only a higher one for 25. It found one for 1 of the 2 that had none.", "In 14 random cases with no spin in the narrower cells, VASP's r²SCAN+rVV10 gave the saddles' heights over their two ends within 0.008 eV of this program's on average (1.0% of their mean size), and 0.04 eV at worst."], "outcome": "The top is a saddle that was converged on DFT's forces, with a negative curvature along its mode. DFT relaxations from its two sides gave the structures before and after it. Those could stop at 0.05 eV/Å, so either may be a shelf and no true minimum.", "top_above_the_reactants_eV": {"covered": {"rev-vdW-DF2": 0.33, "r²SCAN+rVV10": 0.29, "optB88-vdW": 0.42, "RPBE": 0.19, "range": "0.23 eV, 75% of their mean size (0.13 eV without RPBE)"}, "clean": {"rev-vdW-DF2": 0.42, "r²SCAN+rVV10": 0.41, "optB88-vdW": 0.49, "RPBE": 0.29}}, "top_above_the_free_molecule_eV": {"covered": {"rev-vdW-DF2": -0.69, "r²SCAN+rVV10": -0.94, "optB88-vdW": -0.64, "RPBE": 0.29, "range": "1.23 eV, 192% of their mean size (0.30 eV without RPBE)", "signs": "differ, but only by RPBE's"}, "clean": {"rev-vdW-DF2": -1.27, "r²SCAN+rVV10": -1.53, "optB88-vdW": -1.23, "RPBE": -0.38}}, "top_above_the_products_eV": {"covered": {"rev-vdW-DF2": 0.89, "r²SCAN+rVV10": 1.0, "optB88-vdW": 0.88, "RPBE": 0.7, "range": "0.30 eV, 35% of their mean size (0.12 eV without RPBE)"}, "clean": {"rev-vdW-DF2": 0.84, "r²SCAN+rVV10": 0.94, "optB88-vdW": 0.83, "RPBE": 0.79}}, "reaction_energy_eV": {"covered": {"rev-vdW-DF2": -0.56, "r²SCAN+rVV10": -0.71, "optB88-vdW": -0.45, "RPBE": -0.51, "range": "0.26 eV, 47% of their mean size (0.26 eV without RPBE)", "signs": "agree"}, "clean": {"rev-vdW-DF2": -0.42, "r²SCAN+rVV10": -0.53, "optB88-vdW": -0.34, "RPBE": -0.51}}, "rise_of_the_top_from_the_clean_face_eV": {"rev-vdW-DF2": 0.58, "r²SCAN+rVV10": 0.59, "optB88-vdW": 0.59, "RPBE": 0.67, "range": "0.09 eV, 15% of their mean size (0.01 eV without RPBE)", "signs": "agree"}, "rates": {"about": "By transition-state theory, at kT/h over the highest in free energy of the top and the two sides, with no tunnelling, diffusion or count of equivalent paths. Where two fragments meet, a constant is per site, and is to be multiplied by both coverages. The adsorbate's atoms vibrate harmonically on a rigid slab, with imaginary modes and those under 50 cm⁻¹ raised to that, which understates the entropy of what is loosely bound. They leave out the layer's own vibrations and the entropy of its arrangements.", "°C": [200, 300, 400], "forward": {"rev-vdW-DF2_zero_point_change_to_the_top_eV": -0.11, "rev-vdW-DF2_prefactor_over_the_top_at_300_°C_per_s": "7.9e+12", "log10_rate_constant_per_s": {"rev-vdW-DF2": [10.5, 11.0, 11.3], "r²SCAN+rVV10": [11.0, 11.4, 11.6], "optB88-vdW": [9.5, 10.2, 10.6], "RPBE": [12.0, 12.2, 12.4], "range": [2.5, 2.0, 1.8], "range_without_RPBE": [1.5, 1.2, 1.0]}}, "backward": {"rev-vdW-DF2_zero_point_change_to_the_top_eV": 0.01, "rev-vdW-DF2_prefactor_over_the_top_at_300_°C_per_s": "4.3e+12", "log10_rate_constant_per_s": {"rev-vdW-DF2": [3.0, 4.7, 5.9], "r²SCAN+rVV10": [1.9, 3.8, 5.1], "optB88-vdW": [3.2, 4.8, 6.0], "RPBE": [5.0, 6.4, 7.3], "range": [3.1, 2.6, 2.2], "range_without_RPBE": [1.3, 1.0, 0.9]}}, "from_the_gas": {"about": "Of an ideal gas that is trapped at every collision, and then either leaves or takes this step, on 15 sites a nm². It assumes a free way to where the path begins, which may be a ready hole in the layer, so the real chance may be orders of magnitude lower.", "collisions_per_site_and_s_at_10_Pa": [12000.0, 11000.0, 10000.0], "log10_chance_per_collision_if_the_way_in_is_free": {"rev-vdW-DF2": [0.0, 0.0, -0.1], "r²SCAN+rVV10": [0.0, 0.0, 0.0], "optB88-vdW": [0.0, 0.0, -0.1], "RPBE": [-7.3, -6.8, -6.4], "range": [7.3, 6.8, 6.4], "range_without_RPBE": [0.0, 0.0, 0.1]}}}, "in_rev-vdW-DF2": {"apart": {"HCOOH*": "O to 2 Mo; C to 3 Mo; O to 1 Mo", "H*": "H to 3 Mo", "COOH*": "O to 3 Mo; C to 3 Mo"}, "along_the_path": {"before": {"eV_against_the_top_on_the_structures_mesh": 0.0, "parting_C2–H3_Å": 1.22, "bonded": "O to 2 Mo; C to 2 Mo; H to 1 Mo"}, "top": {"eV_against_the_top_on_the_structures_mesh": 0.0, "parting_C2–H3_Å": 1.3, "bonded": "O to 2 Mo; C to 2 Mo; H to 1 Mo"}, "after": {"eV_against_the_top_on_the_structures_mesh": -0.66, "parting_C2–H3_Å": 2.54, "bonded": "O to 2 Mo; C to 2 Mo; H to 3 Mo"}}, "at_the_top": {"bonds_to_the_slab_Å": {"O1–Mo(s)": [2.22, 2.22], "C2–Mo(s)": [2.19, 2.38], "H3–Mo(s)": [1.9]}, "own_bonds_Å": {"O1–C2": 1.35, "C2–H3": 1.3, "C2–O4": 1.36, "O4–H5": 0.98}, "bader_charge_e": -0.85, "bader_charges_e": {"O1": -1.1, "C2": 0.82, "H3": -0.07, "O4": -1.07, "H5": 0.57}, "work_function_eV": {"the_layer_alone": 4.61, "with_it": 4.38}, "wavenumbers_cm-1": "90i 130 220 254 302 339 487 559 771 933 1043 1151 1270 1545 3570", "to_the_nearest_spectators_Å": ["O1–Cl(l) 3.18", "H3–Cl(l) 3.35", "O4–Cl(l) 3.60"], "structure_Å": "O1 0.00 0.00 1.73; C2 0.60 1.21 1.76; H3 -0.30 2.14 1.55; O4 1.22 1.50 2.94; H5 1.07 0.75 3.55; Mo(s) -1.21 -0.17 -0.12; Mo(s) 1.45 -0.23 0.06; Mo(s) 0.59 2.34 -0.12; Cl(l) 2.97 -1.11 1.90; Cl(l) -3.60 1.62 1.88; Cl(l) 3.54 4.02 1.82"}}, "doubts": ["The barrier to getting through the layer from the gas has no estimate here, and may be what limits this step."], "run_times": ["a search for a fragment's layers with the learned potential PET-MAD (80 atoms): 1,005 s on 16 vCPUs (AMD EPYC).", "anneals by molecular dynamics, and relaxations with a learned potential, and not DFT (70 atoms): 75 s on one shared H100.", "relaxations with a learned potential, and not DFT (70 atoms): 1 s on one shared H100.", "rev-vdW-DF2 relaxation of a slab in our DFT code, 5 runs (70 atoms): 36 to 299 s each on 16 vCPUs (AMD EPYC, Intel Xeon).", "rev-vdW-DF2 single point on a slab in our DFT code, with a search for lower electronic states, 3 runs (70 to 75 atoms): 20 to 813 s each on 16 vCPUs (AMD EPYC, Intel Xeon).", "a search for a fragment's poses with the learned potential PET-MAD (69 atoms): 295 s on 16 vCPUs (AMD EPYC).", "a search for a step's saddles with the learned potential PET-MAD, 2 runs (69 to 75 atoms): 465 to 1,002 s each on 16 vCPUs (AMD EPYC, Intel Xeon).", "a search for a fragment's poses among spectators with the learned potential PET-MAD (75 atoms): 285 s on 16 vCPUs (Intel Xeon).", "rev-vdW-DF2 search for a saddle and its ends in our DFT code, with the learned potential PET-MAD choosing the steps (75 atoms): 1,171 s on 16 vCPUs (Intel Xeon).", "r²SCAN+rVV10 single point on a slab in our DFT code, with a search for lower electronic states, 2 runs (70 to 75 atoms): 107 to 761 s each on 16 vCPUs (AMD EPYC, Intel Xeon).", "optB88-vdW single point on a slab in our DFT code, with a search for lower electronic states, 2 runs (70 to 75 atoms): 40 to 120 s each on 16 vCPUs (AMD EPYC, Intel Xeon).", "RPBE single point on a slab in our DFT code, with a search for lower electronic states, 2 runs (70 to 75 atoms): 29 to 110 s each on 16 vCPUs (AMD EPYC, Intel Xeon).", "rev-vdW-DF2 force constants of an adsorbate by finite differences in our DFT code (75 atoms): 1,089 s on 16 vCPUs (AMD EPYC)."]}